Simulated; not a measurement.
{"formula": "Ta3V3Sn2", "space_group": "R32", "property": "magnetic moments under pressure", "method": {"name": "r²SCAN, from cells of slightly less and more volume with the shape and atoms relaxed, at 0 K", "program": "dft", "known_error": "In our tests of r²SCAN on three strongly magnetic metals, the net moment's fall with pressure was within 12% of the measured one in two of them, but three times too small in YFe₂, and in 29 crystals whose d ln m/d ln V was 1 or more, another meta-GGA found no magnetic order in half, and typically differed by a factor of two in the rest."}, "notes": ["The values leave out spin–orbit coupling.", "The remaining notes are on the crystal's structure and ground state.", "r²SCAN can give a metal moments that are too large, or that the real one lacks, and can choose the wrong order."], "caution": "Some of these results are doubtful; see the notes after them.", "values": {"log_moment_slope_with_log_volume": 6.85, "hydrostatic_bulk_modulus_GPa": 161}, "structure": {"cell": {"a": 7.33, "c": 8.764}, "sites": [["Ta", "9d", 0.244, 0, 0], ["V", "9e", 0.7345, 0, 0.5], ["Sn", "6c", 0, 0, 0.2641]], "relaxed_in": "r²SCAN", "starting_structure": "a calculated one from the Open Quantum Materials Database"}, "ground_state": {"method": "r²SCAN", "program": "dft", "energy_above_hull_meV_per_atom": 49, "magnetic_order": "antiferromagnetic", "kind_of_order_is_decided_in_this_method": false}, "notes_on_the_results": {"notes": ["With 2% less and more volume (steps of 0.02 in ln V), and the shape and atoms relaxed, in the same magnetic order, the pressure changes by +3.38 and −3.07 GPa, which is a bulk modulus of 161 GPa. Each 1% of volume changes a by 0.30% and c by 0.40%.", "The integral of the spin density's size, which is 0.39 μB per atom, changes by −13.83% when squeezed and by +13.56% when stretched, so d ln m/d ln V is 6.85.", "Its elastic constants didn't settle whether the structure is mechanically stable, and these results are for it with its symmetry kept.", "The remaining notes are on the crystal's structure and ground state.", "The magnetic order is undecided, since the lowest states are too close to rank with confidence.", "In its magnetic order, a distortion strains the crystal by up to 0.3%, which is averaged out in the structure that is given."]}, "run_times": {"this_property": ["r²SCAN relaxation in a fixed cell, 9 runs (16 atoms, 384 k-points, spin-polarised): from 87 s (3 steps) to 5.8 min (5 steps) on 16 vCPUs, summing to 32 min."]}}